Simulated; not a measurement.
{"formula": "GdHg", "space_group": "Pm-3m", "property": "relaxed structure and formation energy", "method": {"name": "r²SCAN", "program": "our DFT code", "known_error": "On alloys and other crystals with few anions or none in our tests, it missed measured formation enthalpies by 0.05 eV per atom and volumes by 1.5% on average. Its competing phases and elements may have used one too. Put on one zero, their energies agreed within 0.13 meV per atom in nine of ten, but about one magnetic run in fifty ended in another state."}, "notes": ["A learned potential took the relaxation's first steps, and DFT finished it. No distortion of lower symmetry was looked for, except any that an order of spins or orbitals brings, so the crystal may be unstable against one.", "The values with spin–orbit coupling rest on a further run, with no atom moved and the spins started along c. All the others leave it out. In our tests on six compounds, our DFT code and VASP differed by 0.01 eV per atom on average in the coupling's effect on the formation energy.", "The hull is built from a list of measured and predicted phases of these elements, in the same method. Most of those were relaxed by a learned potential and then loosely by DFT, which in a few left the potential's cell as it was.", "The states at the Fermi level are averaged over about 0.1 eV.", "Our list of phases has no other structure of this formula, so none was compared.", "r²SCAN can choose the wrong magnetic order in a metal."], "values": {"formation_energy_eV_per_atom": -0.548, "energy_above_hull_meV_per_atom": 0, "cohesive_energy_eV_per_atom": 2.79, "band_gap_eV": 0.0, "states_at_fermi_level_per_eV_per_atom": 0.66, "unenhanced_sommerfeld_coefficient_mJ_per_K2_per_mol_of_atoms": 1.57, "density_g_per_cm3": 11.45, "volume_Å3_per_atom": 25.96, "magnetic_order": "ferromagnetic", "kind_of_order_is_decided_in_this_method": true, "net_moment_μB_per_formula_unit": 7.81, "formation_energy_with_spin_orbit_eV_per_atom": -0.609, "band_gap_with_spin_orbit_eV": 0.0, "states_at_fermi_level_with_spin_orbit_per_eV_per_atom": 0.77, "dimensions_of_bonding": 3, "is_polar": false, "nearest_neighbours_Å": {"Gd–Hg": 3.23}, "neighbours": {"Gd": "8 Hg at 3.23 Å and 6 Gd at 3.73 Å", "Hg": "8 Gd at 3.23 Å [cube]"}, "shortest_distances_of_other_pairs_Å": {"Hg–Hg": 3.73}, "lowest_mixture_of_other_formulas": [{"formula": "Gd2Hg", "space_group": "I4/mmm", "share_of_atoms": 0.5, "formation_energy_eV_per_atom": -0.415, "structure_is_from": "Alexandria"}, {"formula": "GdHg2", "space_group": "P6/mmm", "share_of_atoms": 0.5, "formation_energy_eV_per_atom": -0.491, "structure_is_by_analogy": true}], "energy_above_that_mixture_meV_per_atom": -95}, "measured": ["Measured at an unlisted temperature: a = 3.719 Å (Atti della Accademia Nazionale dei Lincei, Classe di Scienze Fisiche, Matematiche e Naturali, Rendiconti, Serie 8 29, 62, 1960; COD 1523855). The relaxed volume is 1.0% larger.", "Measured: volume 25.72 Å³/atom (diffraction)."], "structure": {"cell": {"a": 3.731}, "sites": [["Gd", "1a", 0, 0, 0], ["Hg", "1b", 0.5, 0.5, 0.5]], "relaxed_in": "r²SCAN", "before_relaxation": {"source": "a measured one from the Crystallography Open Database", "space_group": "Pm-3m", "cell": {"a": 3.719}, "sites": [["Gd", "1a", 0, 0, 0], ["Hg", "1b", 0.5, 0.5, 0.5]]}}, "notes_on_the_results": {"notes": ["The formation energy is relative to ferromagnetic hcp Gd and solid Hg.", "The relaxed crystal is itself among the listed phases, one from the Materials Project, and the Materials Project or the COD lists a sample in its space group."]}, "run_times": {"relaxation_and_ground_state": ["Our DFT code, r²SCAN single point, 7 runs (spin-polarised): from 5 s (2 atoms, 256 k-points) to 19 s (8 atoms, 512 k-points, light settings) on 4 vCPUs (AMD EPYC), summing to 65 s.", "Our DFT code, r²SCAN single point (8 atoms, 1,728 k-points, spin-polarised): 22 s on 16 vCPUs (AMD EPYC).", "Our DFT code, r²SCAN relaxation, 3 runs (spin-polarised): from 9 s (2 atoms, 13×13×13 k-mesh, 4 steps) to 16 s (4 atoms, 384 k-points, 5 steps) on 4 vCPUs (AMD EPYC), summing to 41 s.", "Our DFT code, r²SCAN relaxation, 4 runs (spin-polarised, 4 steps): from 10 s (8 atoms, 196 k-points) to 30 s (8 atoms, 1,728 k-points) on 16 vCPUs (AMD EPYC), summing to 72 s.", "Our DFT code, r²SCAN single point with band energies (2 atoms, 6,912 k-points, bands at 146 k-points, spin-polarised): 20 s on 4 vCPUs (AMD EPYC).", "Our DFT code, r²SCAN single point with density of states (2 atoms, 2,916 k-points, spin-polarised): 10 s on 4 vCPUs (AMD EPYC).", "Our DFT code, r²SCAN+SOC single point with density of states (2 atoms, 2,916 k-points): 3.4 min on 4 vCPUs (AMD EPYC).", "Together these used 48 vCPU-minutes."]}}